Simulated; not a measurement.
{"formula": "SrSc2S4", "space_group": "Pnma", "property": "point defect", "of": {"defect": "F on S's site", "site": ["S", "4c", 0.0863, 0.25, 0.5747]}, "method": {"name": "r²SCAN supercell at one k-point, searched from several starting structures in PBEsol, corrected for its size, and set against HSE06's band edges", "program": "VASP 6.6.1, with our DFT code for the band edges and the permittivity, and pydefect 0.10.1 for the correction", "known_error": "Twenty donors' levels were 0.15 eV from measured ones on average, but the seven deeper than 0.1 eV were 0.4 off and the worst 1.4; formation energies were 0.5 eV off for Schottky and Frenkel pairs, nearly all in halides, and a like calculation of neutral oxygen vacancies was 0.8 eV off."}, "notes": ["Only the nearest neighbours are listed, so longer bonds may be left out.", "The remaining notes are on the crystal's structure and ground state.", "The gap in r²SCAN is typically 20 to 30% too narrow, by our tests."], "caution": "Some of these results are doubtful; see the notes after them.", "structure": {"cell": {"a": 11.692, "b": 3.793, "c": 13.707}, "sites": [["Sr", "4c", 0.2392, 0.25, 0.1661], ["Sc", "4c", 0.0598, 0.25, 0.3903], ["Sc", "4c", 0.0811, 0.25, 0.9014], ["S", "4c", 0.0863, 0.25, 0.5747], ["S", "4c", 0.2964, 0.25, 0.8398], ["S", "4c", 0.3777, 0.25, 0.5269], ["S", "4c", 0.4721, 0.25, 0.2844]], "relaxed_in": "r²SCAN", "starting_structure": "a measured one from the Crystallography Open Database"}, "values": {"host_band_gap_eV": 2.33, "stable_charges": [1, 0], "transition_levels": [{"charges": "+1/0", "above_valence_band_eV": 2.3, "below_conduction_band_eV": 0.03, "kind": "shallow donor"}], "formation_energy_with_fermi_level_at_valence_band_top_eV": {"+1": -1.07, "0": 1.23}, "formation_energy_with_fermi_level_in_mid_gap_eV": 0.09, "growth_for_these_energies": {"favours_the_defect": "most", "chemical_potentials_from_elements_at_0_K_eV": {"F": -5.17, "S": -2.54}, "in_equilibrium_with": ["solid SrS from the Materials Project", "solid SrF₂ from the Materials Project", "solid Sc₅S₆ from Alexandria"]}}, "ground_state": {"method": "r²SCAN", "program": "our DFT code", "energy_above_hull_meV_per_atom": 0, "magnetic_order": "none"}, "notes_on_the_results": {"notes": ["Charges from +1 to −1 were calculated, in a supercell of 84 atoms whose images lie 11.4 Å apart. There, at one mean-value k-point, away from Γ, VASP relaxed 13 defect structures with PBEsol, and then, with r²SCAN, the best at each charge that the defect held. A relaxation stops, often at its first step in the second functional, once it is predicted to gain under 4 meV more in the first or 8 meV in the second, and that gain is counted. One that runs out of steps may have up to 50 meV left. The size correction (after Kumagai and Oba) uses a static permittivity of 15.1 to 18.8 by axis. Of three sites it is on the one that is lowest at a charge of +1, by 0.02 and 0.27 eV in PBEsol. Its other charges were started only there, and on another site its levels may differ. Of the four sites that S has, only three were calculated.", "Aligned by the mean electrostatic potential, HSE06's valence-band top lies 0.34 eV below r²SCAN's, and its conduction-band bottom 0.26 eV above r²SCAN's, whose gap is 1.73 eV with the supercell's settings. Unless it is said below, a deep level stays put while those edges move, so its depth changes by that edge's shift.", "The level (+1/0) is shallow: no deeper state of its electron was found by a search that began in PBEsol, and a hydrogen-like model with a calculated band mass of 0.64 free-electron masses binds it by roughly 0.031 eV.", "At a charge of +1, it has 3 Sc at 2.18 to 2.77 Å, where S had 3 Sc at 2.55 to 2.60 Å and 2 Sr at 3.05 Å (of which 2 Sr are now 3.39 to 3.61 Å away), and lies 0.5 Å off the site.", "At a charge of −1 the extra electrons spread widely from each of the search's usual starting structures that settled in PBEsol, whose conduction band lies too low. So four distorted starting structures were relaxed again at a k-point where that band lies 0.40 eV higher. None gave a settled structure with those electrons localised in the gap. A DX centre isn't ruled out.", "F₂ is taken as no richer than at 1000 K and 1 bar, and all else is at 0 K. With the Fermi level less than 1.07 eV above the valence-band top its energy is below zero, so it would form until it had pushed the Fermi level back."]}, "run_times": {"this_property": ["Our DFT code, r²SCAN single point (28 atoms, 20 k-points): 49 s on 4 vCPUs (Intel Xeon Platinum 8259CL).", "Our DFT code, HSE06 single point with band energies (28 atoms, 24 k-points, bands at 2 k-points): 4.1 min on 32 vCPUs (AMD EPYC).", "Our DFT code, r²SCAN single point with band energies (28 atoms, 48 k-points, bands at 4 k-points): 11 s on 16 vCPUs (AMD EPYC).", "Our DFT code, r²SCAN DFPT Γ-point phonons, permittivity and Born charges with their ground state (28 atoms, 24 k-points, further k-points of its own for the field's response): 2.6 min on 16 vCPUs (AMD EPYC).", "pydefect, finite-size charge corrections, 17 runs: 2 to 3 s each on 4 vCPUs (AMD EPYC), summing to 42 s.", "Its runs, timed or not, include those on the perfect crystal, and any on an element, but not those behind its hull of competing phases."]}}